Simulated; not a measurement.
{"formula": "BaV2F6", "space_group": "P-31m", "property": "relaxed structure and formation energy", "method": {"name": "r²SCAN+U (U = 1 eV on V)", "program": "dft", "known_error": "On oxides and halides with a U in our tests, it missed measured formation enthalpies by 0.03 eV per atom and volumes by 1% on average. Its competing phases and elements may have used one too. Put on one zero, their energies agreed within 0.13 meV per atom in nine of ten, but about one magnetic run in fifty ended in another state."}, "notes": ["A learned potential took the relaxation's first steps, and DFT finished it. No distortion of lower symmetry was looked for, except any that an order of spins or orbitals brings, so the crystal may be unstable against one.", "The hull is built from a list of measured and predicted phases of these elements, in the same method. Most of those were relaxed by a learned potential and then loosely by DFT, which in a few left the potential's cell as it was.", "The energies of the metals with a U, and of O₂, F₂ and Cl₂, each have a shift that is fitted to measured formation enthalpies.", "In our tests on fluorides of Cr and Co, the method favoured the metal's higher valence by about 0.2 eV per metal atom, which bears on the energy above the hull.", "The formation energy is relative to bcc Ba, V's fitted energy and F₂'s fitted energy.", "Our list of phases has no other structure of this formula, so none was compared.", "In our tests on five chlorides and bromides, the gap in r²SCAN with a U was up to 1.5 eV too narrow. We have tested no fluoride, whose gap may be several eV too narrow.", "r²SCAN+U can choose the wrong magnetic order, or give one to a crystal that really has none."], "structure": {"cell": {"a": 5.463, "c": 5.656}, "sites": [["Ba", "1a", 0, 0, 0], ["V", "2d", "1/3", "2/3", 0.5], ["F", "6k", 0.3648, 0, 0.2957]], "relaxed_in": "r²SCAN+U (U = 1 eV on V)", "before_relaxation": {"source": "a calculated one from the Alexandria database", "space_group": "P-31m", "cell": {"a": 5.64, "c": 5.585}, "sites": [["Ba", "1a", 0, 0, 0], ["V", "2d", "1/3", "2/3", 0.5], ["F", "6k", 0.3654, 0, 0.2948]]}}, "values": {"formation_energy_eV_per_atom": -3.378, "energy_above_hull_meV_per_atom": 27, "band_gap_eV": 2.48, "gap_is_direct": false, "least_direct_gap_eV": 2.51, "density_g_per_cm3": 4.01, "volume_Å3_per_atom": 16.24, "magnetic_order": "antiferromagnetic", "kind_of_order_is_decided_in_this_method": true, "net_moment_μB_per_formula_unit": 0.0, "dimensions_of_bonding": 3, "is_polar": false, "nearest_neighbours_Å": {"V–F": 2.09, "Ba–F": 2.6}, "neighbours": {"Ba": "6 F at 2.60 Å [BaF₆ octahedron, angles 83 to 97°]", "V": "6 F at 2.09 Å [VF₆ octahedron, angles 82 to 94°]", "F": "2 V at 2.09 Å (98° apart) and 1 Ba at 2.60 Å"}, "shortest_distances_of_other_pairs_Å": {"V–V": 3.15}, "lowest_mixture_of_other_formulas": [{"formula": "Ba2V3F10", "space_group": "C2/m", "share_of_atoms": 0.833, "formation_energy_eV_per_atom": -3.486, "structure_is_from": "Alexandria"}, {"formula": "VF2", "space_group": "P4_2/mnm", "share_of_atoms": 0.167, "formation_energy_eV_per_atom": -2.998, "structure_is_from": "the Materials Project"}], "energy_above_that_mixture_meV_per_atom": 27}, "notes_on_the_results": {"notes": ["Through its 6 F, Ba shares corners with 12 V. Through its 6 F, V shares edges with 3 V, and corners with 6 Ba.", "The relaxed crystal is itself among the listed phases, one from Alexandria.", "Occupations of the d shells' natural orbitals, out of 1 for each spin, with U = 1 eV on V: V, majority 0.99 × 3, 0.11 × 2 and minority 0.10 × 2, 0.04 × 2, 0.03.", "The band gap is indirect, from A to Γ. The least direct gap lies at Γ."]}, "run_times": {"relaxation_and_ground_state": ["The learned potential PET-OMat, first guess at the structure, which DFT may not use (9 atoms): 9 s on 4 vCPUs (AMD EPYC).", "r²SCAN+U single point, 12 runs: from 7 s (9 atoms, 4×4×4 k-mesh, light settings) to 28 s (9 atoms, 7×7×7 k-mesh, spin-polarised) on 4 vCPUs (AMD EPYC), summing to 2.4 min.", "r²SCAN+U relaxation, 2 runs (9 atoms, 4×4×4 k-mesh, spin-polarised, 5 steps): 18 to 23 s each on 4 vCPUs (AMD EPYC).", "r²SCAN+U single point with band energies (9 atoms, 7×7×7 k-mesh, bands at 66 k-points, spin-polarised): 17 s on 16 vCPUs (AMD EPYC).", "r²SCAN+U single point with band energies (9 atoms, 7×7×7 k-mesh, bands at 18 k-points, spin-polarised): 19 s on 4 vCPUs (AMD EPYC).", "Together these used 19 vCPU-minutes."]}}